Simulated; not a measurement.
{"formula": "MgNbCoIr", "space_group": "F-43m", "property": "relaxed structure and formation energy", "method": {"name": "r²SCAN", "program": "dft", "known_error": "On magnetic metals in our tests, it missed measured formation enthalpies by 0.08 eV per atom and volumes by 2% on average. Its competing phases and elements may have used any of our builds. Put on one zero, their energies agreed within 0.13 meV per atom in nine of ten, but about one magnetic run in fifty ended in another state."}, "notes": ["A learned potential took the relaxation's first steps, and DFT finished it. No distortion of lower symmetry was looked for, except any that an order of spins or orbitals brings, so the crystal may be unstable against one.", "The values with spin–orbit coupling rest on a further run, with no atom moved and the spins started along c. All the others leave it out.", "The hull is built from a list of measured and predicted phases of these elements, in the same method. Most of those were relaxed by a learned potential and then loosely by DFT, which in a few left the potential's cell as it was.", "In our tests the cohesive energies of 22 transition metals missed by 0.4 eV per atom on average, and a compound carries its elements' errors in proportion.", "The states at the Fermi level are averaged over about 0.1 eV.", "Our list of phases has no other structure of this formula, so none was compared.", "r²SCAN puts the magnetic metals Cr, Fe and Co too low in energy beside many of their compounds, so one that has been made can seem unstable, most of all where that element is among its competing phases. In our tests, the formation energies of CoSb, Co₂P, Zr₂Co, HfCo₂, FeGe, FeSi and Cr₃Si lay about 0.1 to 0.2 eV per atom above measured ones, but those of Pt's alloys with Cr or Fe (CrPt₃, FePt, FePt₃ and Fe₃Pt) lay about as far below.", "r²SCAN can give a metal moments that are too large, or that the real one lacks, and can choose the wrong order."], "structure": {"cell": {"a": 6.195}, "sites": [["Mg", "4a", 0, 0, 0], ["Nb", "4b", 0.5, 0.5, 0.5], ["Co", "4c", 0.25, 0.25, 0.25], ["Ir", "4d", 0.75, 0.75, 0.75]], "relaxed_in": "r²SCAN", "before_relaxation": {"source": "a calculated one from the Alexandria database", "space_group": "F-43m", "cell": {"a": 6.219}, "sites": [["Mg", "4a", 0, 0, 0], ["Nb", "4b", 0.5, 0.5, 0.5], ["Co", "4c", 0.25, 0.25, 0.25], ["Ir", "4d", 0.75, 0.75, 0.75]]}}, "values": {"formation_energy_eV_per_atom": -0.39, "energy_above_hull_meV_per_atom": 0, "cohesive_energy_eV_per_atom": 5.39, "band_gap_eV": 0.0, "states_at_fermi_level_per_eV_per_atom": 0.41, "unenhanced_sommerfeld_coefficient_mJ_per_K2_per_mol_of_atoms": 0.96, "density_g_per_cm3": 10.29, "volume_Å3_per_atom": 14.86, "magnetic_order": "antiferromagnetic", "kind_of_order_is_decided_in_this_method": true, "net_moment_μB_per_formula_unit": 0.0, "formation_energy_with_spin_orbit_eV_per_atom": -0.386, "band_gap_with_spin_orbit_eV": 0.0, "states_at_fermi_level_with_spin_orbit_per_eV_per_atom": 0.4, "dimensions_of_bonding": 3, "is_polar": false, "nearest_neighbours_Å": {"Mg–Co": 2.68, "Mg–Ir": 2.68, "Nb–Co": 2.68}, "neighbours": {"Mg": "4 Co at 2.68 Å, 4 Ir at 2.68 Å and 6 Nb at 3.10 Å", "Nb": "4 Co at 2.68 Å, 4 Ir at 2.68 Å and 6 Mg at 3.10 Å", "Co": "4 Nb at 2.68 Å, 4 Mg at 2.68 Å and 6 Ir at 3.10 Å", "Ir": "4 Mg at 2.68 Å, 4 Nb at 2.68 Å and 6 Co at 3.10 Å"}, "lowest_mixture_of_other_formulas": [{"formula": "Nb3Ir", "space_group": "Pm-3n", "share_of_atoms": 0.278, "formation_energy_eV_per_atom": -0.487, "structure_is_from": "the Materials Project"}, {"formula": "Mg2NbIr3", "space_group": "Cmmm", "share_of_atoms": 0.25, "formation_energy_eV_per_atom": -0.582, "structure_is_from": "Alexandria"}, {"formula": "Co", "share_of_atoms": 0.25}, {"formula": "Mg3Ir", "space_group": "P6_3cm", "share_of_atoms": 0.222, "formation_energy_eV_per_atom": -0.35, "structure_is_from": "the Materials Project"}], "energy_above_that_mixture_meV_per_atom": -32}, "notes_on_the_results": {"notes": ["The formation energy is relative to hcp Mg, bcc Nb, ferromagnetic fcc Co (lower in r²SCAN than its usual form) and fcc Ir."]}, "run_times": {"relaxation_and_ground_state": ["The learned potential PET-OMat, first guess at the structure, which DFT may not use (4 atoms): 9 s on 4 vCPUs (AMD EPYC).", "r²SCAN single point, 8 runs: from 4 s (4 atoms, 6×6×6 k-mesh, spin-polarised) to 41 s (8 atoms, 720 k-points, spin-polarised) on 4 vCPUs (AMD EPYC), summing to 2.4 min.", "r²SCAN single point (16 atoms, 256 k-points, spin-polarised, light settings): 16 s on 16 vCPUs (AMD EPYC).", "r²SCAN relaxation (4 atoms, 9×9×9 k-mesh, spin-polarised, 4 steps): 18 s on 4 vCPUs (AMD EPYC).", "r²SCAN relaxation, 2 runs (spin-polarised, 4 steps): 13 s (4 atoms, 15×15×15 k-mesh) and 21 s (8 atoms, 720 k-points) on 16 vCPUs (AMD EPYC).", "r²SCAN single point with band energies (8 atoms, 720 k-points, bands at 186 k-points, spin-polarised): 28 s on 16 vCPUs (AMD EPYC).", "r²SCAN single point with density of states (8 atoms, 245 k-points, 1,960-point k-mesh for the density of states, spin-polarised): 16 s on 16 vCPUs (AMD EPYC).", "r²SCAN+SOC single point with density of states (8 atoms, 245 k-points, 1,960-point k-mesh for the density of states): 27 s on 16 vCPUs (AMD EPYC).", "Together these used 44 vCPU-minutes."]}}